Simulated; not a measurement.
{"formula": "CdGaAlSe3S", "space_group": "P1", "property": "band gap", "method": {"name": "HSE06, without phonons or spin–orbit coupling, but for the values that name the coupling", "program": "dft", "known_error": "In our tests on 150 semiconductors to which it gave 1 to 4 eV, HSE06 missed the measured gap by 0.3 eV on average, and was up to about 1 eV too narrow in ionic ones."}, "notes": ["In our tests on 16 gaps under 4 eV, HSE06 with the coupling was 0.2 eV narrower than measured on average, and it can be 1 eV narrower in an ionic crystal.", "Coordinates of k are in the reciprocal axes of the conventional cell."], "values": {"band_gap_eV": 3.03, "gap_type": "direct", "valence_top_at": "Γ", "conduction_bottom_at": "Γ", "least_direct_gap_eV": 3.03, "band_gap_with_spin_orbit_eV": 2.94}, "structure": {"cell": {"a": 5.697, "b": 5.742, "c": 6.634, "alpha": 115.44, "beta": 114.59, "gamma": 90.67}, "sites": [["Cd", "1a", 0, 0, 0], ["Ga", "1a", 0.7528, 0.2624, 0.5074], ["Al", "1a", 0.5107, 0.509, 0.999], ["Se", "1a", 0.1413, 0.1333, 0.7254], ["Se", "1a", 0.4041, 0.8682, 0.2782], ["Se", "1a", 0.8836, 0.4218, 0.2792], ["S", "1a", 0.6104, 0.5983, 0.7394]], "relaxed_in": "r²SCAN+rVV10", "starting_structure": "a calculated one from the Open Quantum Materials Database"}, "ground_state": {"method": "r²SCAN+rVV10", "program": "dft", "energy_above_hull_meV_per_atom": 18, "band_gap_eV": 2.54, "magnetic_order": "none"}, "notes_on_the_results": {"notes": ["The valence bands are as high at a point near k = (0.04, −0.14, 0.18), to within 0.01 eV.", "The gap with spin–orbit coupling is HSE06's, less the 0.09 eV that the coupling takes from the gap in r²SCAN on this structure."]}, "run_times": {"this_property": ["HSE06 single point with band energies (7 atoms, 4×4×4 k-mesh, bands at 2 k-points): 22 s on 16 vCPUs (AMD EPYC).", "r²SCAN single point (7 atoms, 4×4×4 k-mesh): 9 s on 4 vCPUs (AMD EPYC).", "r²SCAN single point (7 atoms, 280 k-points): 13 s on 16 vCPUs (AMD EPYC).", "r²SCAN single point with band energies (7 atoms, 4×4×4 k-mesh, bands at 203 k-points): 16 s on 16 vCPUs (Intel Xeon).", "r²SCAN single point with band energies (7 atoms, 4×4×4 k-mesh, bands at 22 k-points): 19 s on 4 vCPUs (Intel Xeon).", "r²SCAN+SOC single point with band energies (7 atoms, 4×4×4 k-mesh, with a search for the band edges over many further k-points): 26 s on 16 vCPUs (AMD EPYC).", "Together these used 22 vCPU-minutes.", "Of these, the runs added for a study of the band edges with spin–orbit coupling (methods run: r²SCAN, r²SCAN+SOC) used 17 vCPU-minutes.", "A calculation may also rest on runs that weren't added for it."]}}